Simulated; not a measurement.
{"formula": "Mg2CdZn2Se5", "space_group": "Imm2", "property": "large polarons", "method": {"name": "r²SCAN+rVV10, by Fröhlich's model and Feynman's solution of it, from the band masses, the Born charges and the vibrations at Γ, with the response to a field in r²SCAN", "program": "dft", "known_error": "In our tests on six simple semiconductors and halides, the electrons' coupling lay within 20% of the value that follows from measurements in five (listed by Devreese, arXiv:cond-mat/0004497) and was half of it in CuCl (whose measured phonon we took from memory), and holes, edges of d or f bands and compounds of Pb, Bi or Po weren't tested."}, "notes": ["Spin–orbit coupling is left out. Where the edge is made of the p, d or f levels of Se, it can change a mass severalfold, and the other values change with the mass.", "Masses are in electron masses, at the polar phonons' energy from each band edge, and α is the Fröhlich coupling. The model leaves out short-range forces, which can trap a carrier whatever its α.", "Here k is in the reciprocal vectors of the cell that is given.", "The remaining notes are on the crystal's structure and ground state.", "The gap in r²SCAN+rVV10 is typically 20 to 30% too narrow, by our tests."], "structure": {"cell": {"a": 4.117, "b": 20.597, "c": 5.889}, "sites": [["Mg", "4d", 0, 0.2003, 0], ["Cd", "2a", 0, 0, 0.0048], ["Zn", "4d", 0, 0.4004, 0.0012], ["Se", "2b", 0, 0.5, 0.2264], ["Se", "4d", 0, 0.1029, 0.2706], ["Se", "4d", 0, 0.3035, 0.2442]], "relaxed_in": "r²SCAN+rVV10", "starting_structure": "a calculated one, made by putting other elements into a structure from the Materials Project or the Crystallography Open Database and relaxing it with the learned potential PET-OMat"}, "values": {"electron_frohlich_coupling": 0.527, "electron_polaron_binding_meV": 17, "electron_polaron_mass_m_e": 0.18, "hole_frohlich_coupling": 1.2, "hole_polaron_binding_meV": 40, "hole_polaron_mass_m_e": 0.82, "mean_longitudinal_polar_phonon_meV": 32}, "ground_state": {"method": "r²SCAN+rVV10", "program": "dft", "energy_above_hull_meV_per_atom": 21, "magnetic_order": "none"}, "notes_on_the_results": {"notes": ["ε∞ is 5.43 and ε₀ is 8.28, and 1/ε∞ − 1/ε₀, as a mean over directions, is 0.0634. The longitudinal polar modes that screen most lie between 26 and 40 meV.", "Electrons, at Γ: the conductivity mass is 0.16, and α uses ⟨√m⟩² = 0.16. Summed over the polar modes, α is 0.53, and with a mean phonon of 32 meV the length √(ħ/2mω) is 27.0 Å. The polaron is bound by 17.2 meV, and its mass is 0.18.", "Holes, at the zone-boundary point k = (0, 1, 0): the conductivity mass is 0.59, and α uses ⟨√m⟩² = 0.84. Summed over the polar modes, α is 1.20, and with a mean phonon of 33 meV the length √(ħ/2mω) is 11.7 Å. The polaron is bound by 39.9 meV, and its mass is 0.82. With the band's anisotropy, the coupling is taken to add to the polaron's mass as α = 1.81 would in a round band. By direction and band, the masses run from about 0.24 to 5.9 or more, so one mass stands for them only roughly. At Γ the valence bands are within 0.03 eV of this edge, which a parabola with that conductivity mass wouldn't be, so the holes' values are rough."]}, "run_times": {"this_property": ["r²SCAN+rVV10 finite-difference Γ-point phonons with their ground state (10 atoms, 64 k-points): 4.5 min on 16 vCPUs (AMD EPYC).", "r²SCAN DFPT permittivity and Born charges with their ground state (10 atoms, 64 k-points, 256-point k-mesh for the field's response in a reduced basis): 4.9 min on 16 vCPUs (Intel Xeon).", "r²SCAN DFPT permittivity and Born charges with their ground state (10 atoms, 288 k-points, 1,792-point k-mesh for the field's response in a reduced basis): 11 min on 32 vCPUs (Intel Xeon).", "r²SCAN+rVV10 single point with band energies, 2 runs (10 atoms, 40 k-points, bands at 56 k-points): 13 to 16 s each on 16 vCPUs (AMD EPYC).", "Together these used 8.6 vCPU-hours."]}}